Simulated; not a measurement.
{"formula": "Zr2Pt2AlSb", "space_group": "I-42d", "property": "elastic stiffness", "method": {"name": "r²SCAN, from the stresses under strains of about 1% with the atoms relaxed, at 0 K", "program": "dft", "known_error": "In our tests of r²SCAN on semiconductors and insulators without moments, the bulk modulus was typically 6% from the measured one (167 crystals), and the shear modulus 4%, mostly too high (57)."}, "notes": ["The constants are the independent ones, in Voigt's notation, with x along a and y in the plane of a and b.", "The first three moduli are a polycrystal's, as Hill's means of Reuss's and Voigt's bounds, and they give the sound speeds and the Debye temperature. The hydrostatic bulk modulus is a single crystal's, in the limit of zero pressure. The minimum conductivity is Cahill's estimate of what vibrations alone would carry in the same solid fully disordered, at high temperature, and isn't the crystal's.", "An elastically stable crystal can still have unstable vibrations.", "The values leave out spin–orbit coupling.", "The remaining notes are on the crystal's structure and ground state.", "In an intermetallic compound, boride, carbide or silicide of a transition metal, the gap in r²SCAN can be too wide as well as too narrow.", "With spin–orbit coupling a gap in r²SCAN is usually too narrow, so it needn't be nearer the real one than the gap without."], "values": {"bulk_modulus_GPa": 144, "shear_modulus_GPa": 67.3, "young_modulus_GPa": 175, "poisson_ratio": 0.3, "elastically_stable": true, "elastic_constants_GPa": {"C11": 223, "C12": 107, "C13": 105, "C33": 220, "C44": 74.3, "C66": 73.8}, "density_g_per_cm3": 9.58, "hydrostatic_bulk_modulus_GPa": 144, "bulk_modulus_bounds_GPa": [144, 144], "shear_modulus_bounds_GPa": [66.9, 67.8], "universal_anisotropy_index": 0.07, "bulk_over_shear_modulus": 2.14, "young_moduli_along_x_y_z_GPa": [154, 154, 153], "linear_compressibilities_along_x_y_z_per_TPa": [2.27, 2.27, 2.38], "longitudinal_sound_speed_km_per_s": 4.94, "transverse_sound_speed_km_per_s": 2.65, "mean_sound_speed_km_per_s": 2.96, "debye_temperature_K": 320, "minimum_lattice_thermal_conductivity_W_per_m_K": 0.75}, "structure": {"cell": {"a": 6.3, "c": 12.602}, "sites": [["Zr", "8c", 0, 0, 0.2459], ["Pt", "8d", 0.2382, 0.25, 0.125], ["Al", "4a", 0, 0, 0], ["Sb", "4b", 0, 0, 0.5]], "relaxed_in": "r²SCAN", "starting_structure": "a calculated one from the Open Quantum Materials Database"}, "ground_state": {"method": "r²SCAN", "program": "dft", "energy_above_hull_meV_per_atom": 0, "magnetic_order": "none"}, "run_times": {"this_property": ["r²SCAN relaxation in a fixed cell for the elastic constants, 3 runs (12 atoms, 75 k-points, 4 steps): 15 to 22 s each on 16 vCPUs (AMD EPYC), summing to 54 s.", "r²SCAN relaxation in a fixed cell for the elastic constants (12 atoms, 75 k-points, 4 steps): 42 s on 4 vCPUs (AMD EPYC).", "Together these used 17 vCPU-minutes."]}}